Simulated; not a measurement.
{"formula": "Co2F5", "space_group": "Cc", "property": "band gap", "method": {"name": "HSE06, without phonons or spin–orbit coupling", "program": "dft", "known_error": "In our tests on 44 magnetic insulators of 3d metals, HSE06 missed the measured gap, mostly an edge of absorption, by 0.7 eV on average, and was usually too wide."}, "notes": ["Coordinates of k are in the reciprocal axes of the conventional cell.", "The remaining notes are on the crystal's structure and ground state.", "r²SCAN+U can choose the wrong magnetic order, or give one to a crystal that really has none.", "With a U, an order of the d orbitals can distort a crystal far more than it really does."], "values": {"band_gap_eV": 2.06, "gap_type": "indirect, but nearly direct", "valence_top_at": "zone-boundary point k = (0, 1, 0)", "conduction_bottom_at": "zone-boundary point k = (0.5, 0.5, 0)", "least_direct_gap_eV": 2.08, "least_direct_gap_at": "zone-boundary point k = (0.5, 0.5, 0)", "sizes_of_the_largest_moments_within_atomic_spheres_μB": {"Co": 3.13, "F": 0.19}}, "structure": {"cell": {"a": 4.821, "b": 9.83, "c": 7.295, "beta": 109.26}, "sites": [["Co", "4a", 0, 0.0231, 0], ["Co", "4a", 0.1394, 0.2735, 0.7813], ["F", "4a", 0.1175, 0.4146, 0.9377], ["F", "4a", 0.2308, 0.1314, 0.6499], ["F", "4a", 0.3311, 0.3265, 0.325], ["F", "4a", 0.3661, 0.1584, 0.0325], ["F", "4a", 0.4572, 0.3987, 0.7482]], "relaxed_in": "r²SCAN+U (U = 2.3 eV on Co)", "starting_structure": "a calculated one from the Open Quantum Materials Database"}, "ground_state": {"method": "r²SCAN+U", "program": "dft", "energy_above_hull_meV_per_atom": 65, "band_gap_eV": 1.05, "magnetic_order": "antiferromagnetic"}, "notes_on_the_results": {"notes": ["The remaining notes are on the crystal's structure and ground state.", "The crystal's relaxation began in space group Fdd2 with 14 atoms in the primitive cell, and didn't keep that symmetry.", "Against the structure on which the magnetic orders were first compared, the lowest one's relaxation shifts atoms by up to 0.10 Å."]}, "run_times": {"this_property": ["HSE06 single point with band energies (14 atoms, 60 k-points, bands at 6 k-points, spin-polarised): 1.8 min on 16 vCPUs (AMD EPYC)."]}}